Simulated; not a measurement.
{"formula": "TiCr2", "space_group": "P6_3/mmc", "property": "the elastic constants, and the bulk, shear and Young's moduli", "method": {"name": "small strains, starting from the crystal as relaxed in RPBE", "program": "our DFT code", "run_in": "RPBE", "as_run": ["Our DFT code strained the relaxed crystal, in RPBE."], "in_general": "The cell is strained slightly along each independent direction, its atoms are relaxed, and the elastic constants are read from the stresses, in the ground state's own method and magnetic order. The moduli are Hill's means for a dense polycrystal at 0 K. They say how a perfect crystal gives at first, and nothing of when it yields or breaks. Our DFT code, VASP or ABINIT gives the forces and stresses, and our own scripts fit the constants to them. Outside our DFT code they also relax the atoms, and they correct VASP's stress for its cutoff."}, "notes": ["Our DFT code strained the relaxed crystal, in RPBE."], "values": {"bulk_modulus_in_GPa": 186, "shear_modulus_in_GPa": 71, "Young's_modulus_in_GPa": 189}, "structure": {"cell": {"a": 4.916, "c": 7.891}, "sites": [["Ti", "4f", "1/3", "2/3", 0.0605], ["Cr", "2a", 0, 0, 0], ["Cr", "6h", 0.83, 0.66, 0.25]], "relaxed_in": "RPBE", "starting_structure": "a measured one from the Crystallography Open Database"}, "notes_on_the_results": {"notes": ["Elastic constants in GPa (atoms relaxed under strains of about 2%, x along a and y in the plane of a and b): C₁₁ = 299, C₁₂ = 129, C₁₃ = 135, C₃₃ = 281, C₄₄ = 57.5.", "A polycrystal, by Hill's mean: bulk modulus 186 GPa, shear modulus 70.9 GPa, Young's modulus 189 GPa, Poisson's ratio 0.33."]}, "run_times": {"this_calculation": ["Our DFT code, RPBE relaxation in a fixed cell for the elastic constants, 4 runs (12 atoms, 1,764 k-points): from 13 s (1 step) to 69 s (4 steps) on 16 vCPUs, summing to 2.7 min."]}}